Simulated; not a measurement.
{"formula": "BeCdGe2P4", "space_group": "I-4", "property": "orbital make-up of the electronic states", "method": {"name": "r²SCAN, with Löwdin's projections of the states", "program": "our DFT code", "known_error": "In our tests on 61 crystals, our DFT code and VASP agreed within 0.05 eV on a centre and 1 point on a share nine times in ten, but another choice of orbitals often changes a share by 10 to 60% of itself, and typically moves a centre by 0.1 eV, or by 0.3 for an early metal's d and 0.7 for a metal's p."}, "notes": ["Our DFT code projects the states on free atoms' orbitals, made orthogonal by Löwdin's method, and our own script averages over energy, so counts and shares are approximate.", "A shell's centre is the mean energy of the middle 80% of its filled states, over all its element's atoms, and its marks are the means around their 10% and 90% points. Its count includes its share of the bonds, so a formally empty shell has one too.", "In our tests against measurement (in arXiv:1505.05245 and arXiv:2007.11150), r²SCAN put the d states of Zn and Cd 1.6 to 3.2 eV too high.", "Energies are from the valence-band top, and states are counted down to −17 eV. A shell may have gaps between its marks, so its centre is a mean and needn't be a level. Weight in a distant band can pull a mark far out, and the centre too.", "The shares of the highest filled and the lowest empty state are means over any states that are degenerate with them. Those within 0.3 eV can differ, since a flatter band nearby can outweigh that state.", "The rest of the states lies in shells that aren't named, such as most elements' outer s, or in no orbital, as between the atoms. Most metals' empty p shells aren't projected on, so their neighbours' counts and shares take in part of that weight.", "The remaining notes are on the crystal's structure and ground state.", "The gap in r²SCAN is typically 20 to 30% too narrow, by our tests."], "structure": {"cell": {"a": 5.444, "c": 10.735}, "sites": [["Be", "2a", 0, 0, 0], ["Cd", "2c", 0, 0.5, 0.25], ["Ge", "2b", 0, 0, 0.5], ["Ge", "2d", 0, 0.5, 0.75], ["P", "8g", 0.2247, 0.2538, 0.8854]], "relaxed_in": "r²SCAN", "starting_structure": "a calculated one from the Open Quantum Materials Database"}, "values": {"filled_shells": {"Cd 4d": {"electrons_per_atom": 9.9, "centre_eV": -8.4, "lower_mark_eV": -9.0, "upper_mark_eV": -7.7}, "Ge 4s": {"electrons_per_atom": 1.3, "centre_eV": -9.77, "lower_mark_eV": -13.0, "upper_mark_eV": -5.7}, "Ge 4p": {"electrons_per_atom": 2.4, "centre_eV": null, "lower_mark_eV": null, "upper_mark_eV": -2.1}, "P 3p": {"electrons_per_atom": 3.8, "centre_eV": -3.07, "lower_mark_eV": -7.0, "upper_mark_eV": -0.8}}, "shares_within_0.3_eV_of_the_valence_band_top_percent": {"P 3p": 85, "Ge 4p": 4, "Cd 4d": 2, "the rest": 8}, "shares_within_0.3_eV_of_the_conduction_band_bottom_percent": {"P 3p": 37, "Ge 4s": 22, "Ge 4p": 11, "the rest": 29}, "shares_of_the_highest_filled_state_percent": {"P 3p": 87, "Ge 4p": 3, "Cd 4d": 2, "the rest": 8}, "shares_of_the_lowest_empty_state_percent": {"P 3p": 29, "Ge 4s": 27, "Ge 4p": 7, "the rest": 37}}, "ground_state": {"method": "r²SCAN", "program": "our DFT code", "energy_above_hull_meV_per_atom": 44, "magnetic_order": "none"}, "notes_on_the_results": {"notes": ["Part of Ge 4p lies far down, among the s bands, which pull its lower mark down to −11.1 eV, and can pull its centre too, which comes out at −5.09 eV, so neither is given as a value."]}, "run_times": {"this_property": ["Our DFT code, r²SCAN single point with density of states (8 atoms, 5×5×5 k-mesh, 12×12×12 k-mesh for the density of states): 16 s on 16 vCPUs (AMD EPYC)."]}}